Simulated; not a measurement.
{"formula": "RbInSn", "space_group": "P4/nmm", "property": "relaxed structure and formation energy", "method": {"name": "r²SCAN", "program": "dft", "known_error": "On alloys and other crystals with few anions or none in our tests, it missed measured formation enthalpies by 0.05 eV per atom and volumes by 1.5% on average. Its competing phases and elements may have used any of our builds. Put on one zero, their energies agreed within 0.13 meV per atom in nine of ten, but about one magnetic run in fifty ended in another state."}, "notes": ["A learned potential took the relaxation's first steps, and DFT finished it. No distortion of lower symmetry was looked for, except any that an order of spins or orbitals brings, so the crystal may be unstable against one.", "The values with spin–orbit coupling rest on a further run, with no atom moved. All the others leave it out.", "The hull is built from a list of measured and predicted phases of these elements, in the same method. Most of those were relaxed by a learned potential and then loosely by DFT, which in a few left the potential's cell as it was.", "The states at the Fermi level are averaged over about 0.1 eV.", "The formation energy is relative to bcc Rb, tetragonal In and grey Sn.", "r²SCAN puts grey tin, the reference for Sn, about 0.1 eV per atom too far below white tin, the metal (against the real difference in Mehl et al., arXiv:2010.07168). So a metal's formation energy can be about 0.1 eV too high for each Sn atom, as our fit to measured intermetallics also finds, with a wide scatter. That changes its energy above the hull only where elemental Sn is a competing phase."], "values": {"formation_energy_eV_per_atom": -0.31, "energy_above_hull_meV_per_atom": 14, "cohesive_energy_eV_per_atom": 2.45, "band_gap_eV": 0.0, "states_at_fermi_level_per_eV_per_atom": 0.24, "unenhanced_sommerfeld_coefficient_mJ_per_K2_per_mol_of_atoms": 0.55, "density_g_per_cm3": 4.89, "volume_Å3_per_atom": 36.09, "magnetic_order": "none", "formation_energy_with_spin_orbit_eV_per_atom": -0.313, "band_gap_with_spin_orbit_eV": 0.0, "states_at_fermi_level_with_spin_orbit_per_eV_per_atom": 0.22, "dimensions_of_bonding": 3, "is_polar": false, "nearest_neighbours_Å": {"In–Sn": 3.04, "Rb–Sn": 3.71}, "neighbours": {"Rb": "5 Sn (4 at 3.71 and 1 at 4.08 Å), 4 In at 3.92 Å and 4 Rb at 4.48 Å [1 more Sn at 4.83 Å]", "In": "4 Sn at 3.04 Å, 4 In at 3.49 Å and 4 Rb at 3.92 Å", "Sn": "4 In at 3.04 Å and 5 Rb (4 at 3.71 and 1 at 4.08 Å) [1 more Rb at 4.83 Å]"}, "lowest_mixture_of_other_formulas": [{"formula": "RbIn3Sn", "space_group": "I4mm", "share_of_atoms": 0.556, "formation_energy_eV_per_atom": -0.252, "structure_is_from": "Alexandria"}, {"formula": "RbSn", "space_group": "I4_1/acd", "share_of_atoms": 0.444, "formation_energy_eV_per_atom": -0.374, "structure_is_from": "the Materials Project"}], "energy_above_that_mixture_meV_per_atom": -4}, "structure": {"origin_choice": 2, "cell": {"a": 4.93, "c": 8.909}, "sites": [["Rb", "2c", 0.25, 0.25, 0.3417], ["In", "2a", 0.75, 0.25, 0], ["Sn", "2c", 0.25, 0.25, 0.7996]], "relaxed_in": "r²SCAN", "before_relaxation": {"source": "a calculated one from the Alexandria database", "space_group": "P4/nmm", "origin_choice": 2, "cell": {"a": 4.971, "c": 8.934}, "sites": [["Rb", "2c", 0.25, 0.25, 0.3429], ["In", "2a", 0.75, 0.25, 0], ["Sn", "2c", 0.25, 0.25, 0.7966]]}}, "notes_on_the_results": {"notes": ["The crystal lies 14 meV per atom above another structure of this formula, one from Alexandria in space group Pnma. That structure has a formation energy of −0.324 eV per atom and 33.0 Å³ per atom, and is listed with 12 atoms in its primitive cell. On its own mesh of k-points, that structure's gap is zero in r²SCAN.", "The relaxed crystal is itself among the listed phases, one from Alexandria.", "No moments survive from a start with parallel spins.", "Its electrons could fill whole bands, but these overlap the next by at least 0.82 eV."]}, "run_times": {"relaxation_and_ground_state": ["The learned potential PET-MAD, first guess at the structure, which DFT may not use (6 atoms): 9 s on 4 vCPUs (AMD EPYC).", "r²SCAN single point, 3 runs (6 atoms): from 6 s (150 k-points, light settings) to 16 s (150 k-points, spin-polarised, light settings) on 4 vCPUs, summing to 30 s.", "r²SCAN relaxation, 2 runs (6 atoms): 13 s (192 k-points, 7 steps) and 17 s (392 k-points, 5 steps) on 4 vCPUs (AMD EPYC 9R45).", "r²SCAN single point with band energies, 4 runs (6 atoms, 192 k-points): from 9 s (bands at 123 k-points) to 24 s (bands at 338 k-points) on 4 vCPUs, summing to 54 s.", "r²SCAN single point with density of states (6 atoms, 108 k-points, 864-point k-mesh for the density of states): 12 s on 4 vCPUs (AMD EPYC).", "r²SCAN+SOC single point with density of states (6 atoms, 108 k-points, 864-point k-mesh for the density of states): 35 s on 4 vCPUs (AMD EPYC).", "Together these used 11 vCPU-minutes."]}}